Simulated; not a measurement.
{"formula": "SrLa5F17", "space_group": "P1", "property": "orbital make-up of the electronic states", "method": {"name": "r²SCAN, with Löwdin's projections of the states", "program": "our DFT code", "known_error": "In our tests on 61 crystals, our DFT code and VASP agreed within 0.05 eV on a centre and 1 point on a share nine times in ten, but another choice of orbitals often changes a share by 10 to 60% of itself, and typically moves a centre by 0.1 eV, or by 0.3 for an early metal's d and 0.7 for a metal's p."}, "notes": ["Our DFT code projects the states on free atoms' orbitals, made orthogonal by Löwdin's method, and our own script averages over energy, so counts and shares are approximate.", "A shell's centre is the mean energy of the middle 80% of its filled states, over all its element's atoms, and its marks are the means around their 10% and 90% points. Its count includes its share of the bonds, so a formally empty shell has one too.", "What a shell has below the lowest energy that is counted, as in the 2s bands of N, O and F, is left out, so its count can be short.", "Energies are from the valence-band top, and states are counted down to −12 eV. A shell may have gaps between its marks, so its centre is a mean and needn't be a level. Weight in a distant band can pull a mark far out, and the centre too.", "The shares of the highest filled and the lowest empty state are means over any states that are degenerate with them. Those within 0.3 eV can differ, since a flatter band nearby can outweigh that state.", "The rest of the states lies in shells that aren't named, such as most elements' outer s, or in no orbital, as between the atoms. Most metals' empty p shells aren't projected on, so their neighbours' counts and shares take in part of that weight.", "The empty d shell of Sr is projected on for the shares, and not for the counts.", "The d shells of Sr and La are wide enough to take in part of the neighbours' states, so their weight in the filled states can be too high.", "The f shell of La is empty in the free atom, so its count is mixed in from other states, and its weight in the filled states depends much on the projection.", "r²SCAN puts the empty f levels of La too low, so their share of the lowest empty states can be too high.", "The remaining notes are on the crystal's structure and ground state.", "The gap of a halide in r²SCAN is typically 25 to 35% too narrow, by our tests."], "caution": "The crystal's structure or ground state is in some doubt; see the notes after the results.", "values": {"filled_shells": {"La 5d": {"electrons_per_atom": 0.9, "centre_eV": -2.1, "lower_mark_eV": -2.9, "upper_mark_eV": -0.9}, "La 4f": {"electrons_per_atom": 0.2, "centre_eV": -1.31, "lower_mark_eV": -2.4, "upper_mark_eV": -0.4}, "F 2p": {"electrons_per_atom": 5.5, "centre_eV": -1.25, "lower_mark_eV": -2.5, "upper_mark_eV": -0.3}}, "shares_within_0.3_eV_of_the_valence_band_top_percent": {"F 2p": 97, "La 4f": 1, "La 5d": 1, "the rest": 2}, "shares_within_0.3_eV_of_the_conduction_band_bottom_percent": {"La 4f": 98, "La 5d": 1, "F 2p": 1}, "shares_of_the_highest_filled_state_percent": {"F 2p": 95, "La 4f": 1, "the rest": 4}, "shares_of_the_lowest_empty_state_percent": {"La 4f": 91, "La 5d": 4, "Sr 4d": 1, "F 2p": 1, "the rest": 2}}, "structure": {"cell": {"a": 7.118, "b": 7.215, "c": 7.342, "alpha": 89.28, "beta": 89.6, "gamma": 60.61}, "sites": [["Sr", "1a", 0.0011, 0.009, -0.0025], ["La", "1a", 0.3438, 0.3278, 0.0323], ["La", "1a", 0.3442, 0.0101, 0.5267], ["La", "1a", 0.6478, 0.3584, 0.5311], ["La", "1a", 0.6794, 0.6729, 0.0323], ["La", "1a", 0.9943, 0.6639, 0.5312], ["F", "1a", 0.0257, 1.0074, 0.6452], ["F", "1a", 0.0276, 0.6378, 0.2016], ["F", "1a", 0.2601, 1.0301, 0.2131], ["F", "1a", 0.299, 0.3774, 0.6947], ["F", "1a", 0.3167, 0.6861, 0.4738], ["F", "1a", 0.3693, 0.3096, 0.3607], ["F", "1a", 0.3497, 0.6587, 0.9999], ["F", "1a", 0.383, 0.0038, 0.8597], ["F", "1a", 0.6571, 0.646, 0.6958], ["F", "1a", 0.6643, 0.0032, 0.1074], ["F", "1a", 0.7062, 0.3468, 0.2072], ["F", "1a", 0.6618, 0.2883, 0.8516], ["F", "1a", 0.6568, 0.7094, 0.3614], ["F", "1a", 0.6809, 0.009, 0.5483], ["F", "1a", 0.9437, 0.7316, 0.8485], ["F", "1a", 0.9955, 0.3384, 0.4886], ["F", "1a", 1.0035, 0.3519, -0.0401]], "relaxed_in": "r²SCAN", "starting_structure": "a calculated one from the Materials Project"}, "ground_state": {"method": "r²SCAN", "program": "our DFT code", "energy_above_hull_meV_per_atom": 28, "magnetic_order": "none"}, "notes_on_the_results": {"notes": ["The remaining notes are on the crystal's structure and ground state.", "The crystal's relaxation moved far from the starting structure."]}, "run_times": {"this_property": ["Our DFT code, r²SCAN single point with density of states, 2 runs (23 atoms, 4×4×4 k-mesh, 648-point k-mesh for the density of states): 2.6 to 3.0 min each on 16 vCPUs (AMD EPYC).", "Of these, the runs added for the analysis of the shells (methods run: r²SCAN) used 41 vCPU-minutes.", "Of these, the runs added for the analysis of the band edges (methods run: r²SCAN) used 48 vCPU-minutes.", "A calculation may also rest on runs that weren't added for it."]}}